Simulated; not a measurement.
{"formula": "Zr6MoTe2", "space_group": "P-62m", "property": "electric field gradients and quadrupole couplings", "method": {"name": "r²SCAN", "program": "dft", "known_error": "In our tests on 74 crystals, none a known magnet or with a U, 83 quadrupole couplings lay typically 10% from the measured ones, but small ones can be far off, and in four salts with nearly degenerate d orbitals Fe's Mössbauer splittings were mostly 1.6 to 3 times too large."}, "notes": ["The gradients are for atoms at rest. Vzz is the tensor's principal value of largest size. A coupling is the size of eQVzz/h, for the isotope's tabulated quadrupole moment Q (Stone, IAEA, INDC(NDS)-0833, 2021). A site's number counts its element's sites in the structure's order.", "Spin–orbit coupling is left out, which can move the gradients at and beside Te. In our tests it moved some heavy elements' by next to nothing, and Bi's in Bi₂Se₃ by over half.", "The gradients are those of the magnetic state, whose order, uneven filling of the orbitals or slight distortion can give a site a gradient or an asymmetry that the structure's symmetry forbids. Where it makes a site's atoms differ, the largest is given. An NQR line leaves out the hyperfine field of that order, which would split it."], "caution": "Some of these results are doubtful; see the notes after them.", "values": {"sites": {"Zr1": {"Vzz_1e21_V_per_m2": -7.67, "asymmetry": 0.9, "isotope": "91Zr", "quadrupole_coupling_size_MHz": 32.6, "highest_NQR_line_MHz": 8.78}, "Zr2": {"Vzz_1e21_V_per_m2": -3.45, "asymmetry": 0.17, "isotope": "91Zr", "quadrupole_coupling_size_MHz": 14.7, "highest_NQR_line_MHz": 4.39}, "Mo": {"Vzz_1e21_V_per_m2": 5.05, "asymmetry": 0.0, "Vzz_axis": "along c", "isotope": "95Mo", "quadrupole_coupling_size_MHz": 2.69, "highest_NQR_line_MHz": 0.806}, "Te": {"Vzz_1e21_V_per_m2": -7.57, "asymmetry": 0.0}}}, "structure": {"cell": {"a": 7.899, "c": 3.664}, "sites": [["Zr", "3f", 0.4052, 0, 0], ["Zr", "3g", 0.7496, 0, 0.5], ["Mo", "1a", 0, 0, 0], ["Te", "2d", "1/3", "2/3", 0.5]], "relaxed_in": "r²SCAN", "starting_structure": "a calculated one from the Open Quantum Materials Database"}, "ground_state": {"method": "r²SCAN", "program": "dft", "energy_above_hull_meV_per_atom": 41, "magnetic_order": "ferromagnetic", "kind_of_order_is_decided_in_this_method": false}, "notes_on_the_results": {"notes": ["By Löwdin's projections, Mo's d orbitals hold 5.51 electrons, and dxy + dx²−y² − (dxz + dyz)/2 − dz² is −0.02, with z along the axis of Vzz. These counts move charge from anions to cations, so they compare only between sites with like neighbours, and to about 0.03 electron. A positive imbalance makes Vzz more positive, but uneven p orbitals, which aren't counted, often outweigh it.", "At Zr1, Zr2 and Te, a coarser mesh of k-points may change the gradient by up to a quarter, or by 0.04 × 10²¹ V/m² where it is small.", "Where the asymmetry is near 1, Vzz's sign and axis say little.", "The remaining notes are on the crystal's structure and ground state.", "The magnetic order is undecided, since the lowest states are too close to rank with confidence. DFT often gives a metal weak moments that the real one lacks, so this one's may not be real."]}, "run_times": {"this_property": ["r²SCAN single point with electric field gradients, 2 runs (9 atoms, spin-polarised): 45 s (1,088 k-points) and 82 s (2,662 k-points) on 16 vCPUs (AMD EPYC).", "r²SCAN single point (9 atoms, 672 k-points, spin-polarised): 38 s on 16 vCPUs (AMD EPYC).", "Together these used 44 vCPU-minutes."]}}